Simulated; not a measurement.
{"formula": "Nb5Ru6Sb", "space_group": "Immm", "property": "Mössbauer parameters", "of": {"nucleus": "99Ru"}, "method": {"name": "r²SCAN", "program": "dft", "known_error": "In our tests its isomer shifts missed 11 measured ones by 0.06 mm/s on average, of a range of 1.9."}, "notes": ["The parameters are for atoms at rest. Velocities are for the γ ray of 89.4 keV. The coupling is eQVzz, for the excited level's tabulated quadrupole moment Q of +231 mb (Stone, IAEA, INDC(NDS)-0833, 2021). A site's number counts its element's sites in the structure's order.", "The isomer shift is against Ru metal, from the density at the nucleus by a straight line that is fitted to the measured shifts of 11 sites. Four of those are complex ions, which we calculated in salts of our own choice. We haven't compared this nucleus's calculated couplings with measured ones.", "Spin–orbit coupling is left out, which can move the gradients at and beside Sb. In our tests it moved some heavy elements' by next to nothing, and Bi's in Bi₂Se₃ by over half."], "values": {"sites": {"Ru1": {"isomer_shift_mm_per_s": -0.17, "quadrupole_coupling_mm_per_s": 0.14, "Vzz_1e21_V_per_m2": 1.79, "asymmetry": 0.8, "Vzz_axis": "along a"}, "Ru2": {"isomer_shift_mm_per_s": -0.11, "quadrupole_coupling_mm_per_s": 0.37, "Vzz_1e21_V_per_m2": 4.74, "asymmetry": 0.26, "Vzz_axis": "at 35° to its shortest bond (to Nb)"}}, "mean_isomer_shift_mm_per_s": -0.13}, "structure": {"cell": {"a": 4.321, "b": 6.898, "c": 12.767}, "sites": [["Nb", "2a", 0, 0, 0], ["Nb", "4i", 0, 0, 0.3202], ["Nb", "4j", 0.5, 0, 0.1446], ["Ru", "4h", 0, 0.2232, 0.5], ["Ru", "8l", 0, 0.2662, 0.1698], ["Sb", "2d", 0.5, 0, 0.5]], "relaxed_in": "r²SCAN", "starting_structure": "a calculated one from the Alexandria database"}, "ground_state": {"method": "r²SCAN", "program": "dft", "energy_above_hull_meV_per_atom": 75, "magnetic_order": "none"}, "notes_on_the_results": {"notes": ["By Löwdin's projections, Ru1's d orbitals hold 7.44 electrons, and dxy + dx²−y² − (dxz + dyz)/2 − dz² is +0.01, with z along the axis of Vzz; Ru2's d orbitals hold 7.36 electrons, and dxy + dx²−y² − (dxz + dyz)/2 − dz² is 0.00, with z along the axis of Vzz. These counts move charge from anions to cations, so they compare only between sites with like neighbours, and to about 0.03 electron. A positive imbalance makes Vzz more positive, but uneven p orbitals, which aren't counted, often outweigh it."]}, "run_times": {"this_property": ["r²SCAN single point with electric field gradients, 2 runs (12 atoms): 7 s (480 k-points) and 10 s (1,080 k-points) on 16 vCPUs (AMD EPYC).", "r²SCAN single point (12 atoms, 480 k-points): 10 s on 16 vCPUs (AMD EPYC).", "Together these used 7.2 vCPU-minutes."]}}